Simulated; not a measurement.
{"formula": "Y3Ni4Ga4", "space_group": "I-43m", "property": "relaxed structure and formation energy", "method": {"name": "r²SCAN", "program": "dft", "known_error": "On magnetic metals in our tests, it missed measured formation enthalpies by 0.08 eV per atom and volumes by 2% on average. Its competing phases and elements may have used any of our builds. Put on one zero, their energies agreed within 0.13 meV per atom in nine of ten, but about one magnetic run in fifty ended in another state."}, "notes": ["A learned potential took the relaxation's first steps, and DFT finished it. No distortion of lower symmetry was looked for, except any that an order of spins or orbitals brings, so the crystal may be unstable against one.", "The hull is built from a list of measured and predicted phases of these elements, in the same method. Most of those were relaxed by a learned potential and then loosely by DFT, which in a few left the potential's cell as it was.", "In our tests the cohesive energies of 22 transition metals missed by 0.4 eV per atom on average, and a compound carries its elements' errors in proportion.", "The states at the Fermi level are averaged over about 0.1 eV.", "The formation energy is relative to hcp Y (ferromagnetic in r²SCAN, unlike the real metal; the moments lower that metal by about 40 meV per Y atom), ferromagnetic fcc Ni and α-Ga."], "caution": "Some of these results are doubtful; see the notes after them.", "structure": {"cell": {"a": 7.269}, "sites": [["Y", "6b", 0, 0.5, 0.5], ["Ni", "8c", 0.1225, 0.1225, 0.1225], ["Ga", "8c", 0.3032, 0.3032, 0.3032]], "relaxed_in": "r²SCAN", "before_relaxation": {"source": "a calculated one from the Alexandria database", "space_group": "I-43m", "cell": {"a": 7.33}, "sites": [["Y", "6b", 0, 0.5, 0.5], ["Ni", "8c", 0.1225, 0.1225, 0.1225], ["Ga", "8c", 0.3028, 0.3028, 0.3028]]}}, "values": {"formation_energy_eV_per_atom": -0.591, "energy_above_hull_meV_per_atom": 51, "cohesive_energy_eV_per_atom": 4.44, "band_gap_eV": 0.0, "states_at_fermi_level_per_eV_per_atom": 0.52, "unenhanced_sommerfeld_coefficient_mJ_per_K2_per_mol_of_atoms": 1.23, "density_g_per_cm3": 6.75, "volume_Å3_per_atom": 17.46, "magnetic_order": "ferromagnetic", "kind_of_order_is_decided_in_this_method": true, "net_moment_μB_per_formula_unit": 1.56, "dimensions_of_bonding": 3, "is_polar": false, "nearest_neighbours_Å": {"Ni–Ga": 2.27, "Y–Ga": 2.99}, "neighbours": {"Y": "8 Ga (4 at 2.99 and 4 at 3.43 Å), 4 Ni at 3.02 Å and 4 Y at 3.63 Å", "Ni": "4 Ga (1 at 2.27 and 3 at 2.44 Å), 3 Ni at 2.52 Å and 3 Y at 3.02 Å", "Ga": "4 Ni (1 at 2.27 and 3 at 2.44 Å) and 6 Y (3 at 2.99 and 3 at 3.43 Å)"}, "shortest_distances_of_other_pairs_Å": {"Ga–Ga": 3.8}, "lowest_mixture_of_other_formulas": [{"formula": "YNiGa", "space_group": "Pnma", "share_of_atoms": 0.545, "formation_energy_eV_per_atom": -0.658, "structure_is_from": "the Materials Project"}, {"formula": "YNi3Ga2", "space_group": "P-62m", "share_of_atoms": 0.273, "formation_energy_eV_per_atom": -0.566, "structure_is_by_analogy": true}, {"formula": "YNiGa2", "space_group": "Cmmm", "share_of_atoms": 0.182, "formation_energy_eV_per_atom": -0.708, "structure_is_by_analogy": true}], "energy_above_that_mixture_meV_per_atom": 51}, "notes_on_the_results": {"notes": ["Another structure of this formula, one from Alexandria in space group Immm, lies 7 meV per atom below the crystal. That structure has a formation energy of −0.598 eV per atom and 17.6 Å³ per atom, and is listed with 11 atoms in its primitive cell. On its own mesh of k-points, that structure's gap is zero in r²SCAN.", "The YNi₃Ga₂ in the mixture lies 14 meV per atom below a measured form, which is in space group P6/mmm (COD 1523637).", "The YNiGa₂ in the mixture lies 14 meV per atom below a measured form, which is in space group Cmcm (COD 1523101).", "DFT often gives a metal weak moments that the real one lacks, so this one's may not be real."]}, "run_times": {"relaxation_and_ground_state": ["The learned potential PET-OMat, first guess at the structure, which DFT may not use (11 atoms): 10 s on 4 vCPUs (AMD EPYC).", "r²SCAN single point, 4 runs (11 atoms): from 10 s (6×6×6 k-mesh, light settings) to 60 s (8×8×8 k-mesh, spin-polarised) on 4 vCPUs (Intel Xeon), summing to 1.8 min.", "r²SCAN single point, 3 runs (22 atoms, spin-polarised): from 30 s (108 k-points, light settings) to 2.9 min (256 k-points) on 16 vCPUs (Intel Xeon), summing to 4.5 min.", "r²SCAN relaxation, 2 runs (spin-polarised): 16 s (11 atoms, 6×6×6 k-mesh, 4 steps) and 4.4 min (22 atoms, 256 k-points, 5 steps) on 16 vCPUs (Intel Xeon).", "r²SCAN single point, 2 runs (spin-polarised, light settings): 64 s (22 atoms, 108 k-points) and 3.1 min (11 atoms, 6×6×6 k-mesh) on 4 vCPUs (Intel Xeon).", "r²SCAN single point (22 atoms, 108 k-points, spin-polarised, light settings): 65 s on 16 vCPUs (Intel Xeon).", "r²SCAN single point with band energies (11 atoms, 8×8×8 k-mesh, bands at 68 k-points, spin-polarised): 21 s on 16 vCPUs (Intel Xeon).", "Together these used 3.2 vCPU-hours."]}}